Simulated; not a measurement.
{"formula": "Y6AsN2S2", "space_group": "C2/m", "property": "electric field gradients and quadrupole couplings", "method": {"name": "r²SCAN", "program": "dft", "known_error": "In our tests on 74 crystals, 83 quadrupole couplings of various elements lay typically 10% from the measured ones, and within 25% four times in five, though small ones can be far off."}, "notes": ["The gradients are for atoms at rest. Vzz is the tensor's principal value of largest size. A coupling is the size of eQVzz/h, for the isotope's tabulated quadrupole moment Q (Stone, IAEA, INDC(NDS)-0833, 2021). A site's number counts its element's sites in the structure's order."], "caution": "Some of these results are doubtful; see the notes after them.", "structure": {"cell": {"a": 6.423, "b": 11.3, "c": 6.553, "beta": 109.03}, "sites": [["Y", "4i", 0.2265, 0, 0.7124], ["Y", "8j", 0.2464, 0.1791, 0.2785], ["As", "2a", 0, 0, 0], ["N", "4h", 0, 0.1646, 0.5], ["S", "4g", 0, 0.3389, 0]], "relaxed_in": "r²SCAN", "starting_structure": "a calculated one from the Alexandria database"}, "values": {"sites": {"Y1": {"Vzz_1e21_V_per_m2": 2.01, "asymmetry": 0.68}, "Y2": {"Vzz_1e21_V_per_m2": 4.46, "asymmetry": 0.83}, "As": {"Vzz_1e21_V_per_m2": 4.87, "asymmetry": 0.67, "Vzz_axis": "at 83° to its shortest bond (to Y)", "isotope": "75As", "quadrupole_coupling_size_MHz": 36.6, "highest_NQR_line_MHz": 19.6}, "N": {"Vzz_1e21_V_per_m2": -0.6, "asymmetry": 0.26, "isotope": "14N", "quadrupole_coupling_size_MHz": 0.294, "highest_NQR_line_MHz": 0.239}, "S": {"Vzz_1e21_V_per_m2": 2.37, "asymmetry": 0.26, "isotope": "33S", "quadrupole_coupling_size_MHz": 3.97, "highest_NQR_line_MHz": 2.01}}}, "ground_state": {"method": "r²SCAN", "program": "dft", "energy_above_hull_meV_per_atom": 87, "magnetic_order": "none"}, "notes_on_the_results": {"notes": ["By Löwdin's projections, As's p orbital along the axis of Vzz holds 1.32 electrons, and the two across it 1.35 each on average. These counts move charge from anions to cations, so they compare only between sites with like neighbours, and to about 0.03 electron. In our tests an imbalance of under 0.2 electron followed the gradient poorly.", "At Y1, Y2, N and S, a coarser mesh of k-points may change the gradient by up to a quarter, or by 0.04 × 10²¹ V/m² where it is small.", "Where the asymmetry is near 1, Vzz's sign and axis say little."]}, "run_times": {"this_property": ["r²SCAN single point with electric field gradients, 2 runs (11 atoms): 10 s (448 k-points) and 17 s (840 k-points) on 16 vCPUs (AMD EPYC).", "r²SCAN single point (11 atoms, 448 k-points): 12 s on 16 vCPUs (AMD EPYC).", "Together these used 10 vCPU-minutes."]}}